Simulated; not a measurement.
{"formula": "TaVRu2", "space_group": "P4/mmm", "property": "plasma frequency and Fermi velocity", "method": {"name": "r²SCAN", "program": "The DFT code and BoltzTraP2 26.3.1", "known_error": "In our tests on 28 metals, its plasma frequencies missed the measured ones by 13% in the median and were mostly too high, most of all in the magnets Fe and FeSn, at 1.7 and 2.6 times the measured."}, "notes": ["BoltzTraP2 interpolated the bands from 2023 irreducible k-points. The sums over the Fermi surface are at 300 K, without spin–orbit coupling. The plasma frequency is Drude's, unscreened. All electrons are taken to have one mean free path λ, which isn't calculated. Correlations that make electrons heavier are left out."], "values": {"plasma_frequency_eV": 5.6, "rms_fermi_velocity_1e5_m_per_s": 4.49, "resistivity_times_mean_free_path_1e-16_ohm_m2": 8.03, "lowest_plasma_frequency_eV": 4.67, "highest_plasma_frequency_eV": 6.01, "resistivity_times_mean_free_path_along_best_axis_1e-16_ohm_m2": 7.1, "resistivity_times_mean_free_path_along_worst_axis_1e-16_ohm_m2": 10.9}, "structure": {"cell": {"a": 2.941, "c": 6.721}, "sites": [["Ta", "1a", 0, 0, 0], ["V", "1b", 0, 0, 0.5], ["Ru", "2h", 0.5, 0.5, 0.2821]], "relaxed_in": "r²SCAN", "starting_structure": "a calculated one from the Alexandria database"}, "ground_state": {"method": "r²SCAN", "program": "dft", "energy_above_hull_meV_per_atom": 62, "magnetic_order": "none"}, "notes_on_the_results": {"notes": ["The plasma frequency is 6.01 eV in the ab plane and 4.67 along c, with a root mean square of 5.60. On their own k-mesh, these sums have 0.87 states per eV and atom at the Fermi level.", "The resistivity times λ is 7.10 × 10⁻¹⁶ Ω m² in the ab plane and 10.9 along c, with a harmonic mean of 8.03.", "The remaining notes are on the crystal's structure and ground state.", "Another structure of this formula, one built by analogy with a form of TaMnRu₂, in space group Fm-3m, lies 16 meV per atom below the crystal."]}, "run_times": {"this_property": ["r²SCAN single point with band energies, 6 runs (4 atoms, 726 k-points): from 8 s (bands at 126 k-points) to 16 s (bands at 780 k-points) on 4 vCPUs (AMD EPYC), summing to 66 s.", "r²SCAN single point with band energies (4 atoms, 726 k-points, bands at 2,023 k-points): 11 s on 16 vCPUs (AMD EPYC).", "BoltzTraP2, band interpolation and Boltzmann transport, 4 runs (4 atoms, 6 bands): from 13 s (312 irreducible k-points) to 54 s (2,023 irreducible k-points) on 4 vCPUs (AMD EPYC), summing to 1.8 min.", "Together these used 14 vCPU-minutes."]}}